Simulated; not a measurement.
{"material": "amorphous Si₅₃Al₄₀Zr₇ oxide", "nominal_atomic_percent": {"Al": 14.29, "O": 64.29, "Si": 18.93, "Zr": 2.5}, "how_its_cells_were_made": "The learned potential PET-MAD-S 1.6 cooled 6 melts of about 98 atoms (starting temperature 3700 to 4400 K) at 81 to 98 K/ps, with its pressure corrected to DFT's, to 45% of their starting temperature, and then to 300 K in a few ps. VASP, in r²SCAN+rVV10 without spin, then relaxed each glass's atoms and volume at 0 K. Springs kept the hot anions from pairing. So fast a quench leaves more disorder than a real glass has, and the composition may really crystallise or unmix.", "cell": "Number 1 of 6. One cell's values scatter about the glass's.", "atoms_in_the_cell": {"Al": 14, "O": 65, "Si": 19, "Zr": 3}, "structure": {"method": "A learned potential's quench, last relaxed in r²SCAN+rVV10 by our DFT code.", "cubic_cell_side_angstrom": 11.033, "positions_angstrom": {"Al": [[4.21, 2.39, 8.31], [10.94, 4.08, 5.6], [1.76, 5.68, 3.76], [3.08, 6.87, 0.86], [0.48, 10.7, 9.36], [6.52, 8.95, 8.25], [0.46, 1.35, 5.02], [3.45, 9.36, 10.43], [1.17, 7.67, 9.96], [9.1, 10.35, 4.15], [7.22, 3.18, 2.28], [8.07, 6.22, 9.05], [10.43, 9.65, 6.27], [0.06, 6.07, 1.41]], "O": [[7.26, 5.48, 7.75], [8.12, 8.11, 8.66], [8.66, 9.37, 0.77], [3.5, 10.95, 0.01], [1.63, 1.91, 0.52], [4.46, 1.07, 7.12], [9.66, 5.61, 9.06], [3.7, 10.09, 5.48], [1.12, 6.33, 8.73], [1.84, 9.03, 3.71], [1.21, 9.38, 6.17], [2.71, 3.08, 7.73], [4.47, 1.52, 4.43], [0.62, 2.55, 6.31], [11.02, 1.98, 3.36], [8.5, 1.35, 4.02], [1.75, 9.4, 9.69], [5.45, 4.86, 6.0], [10.28, 8.93, 4.31], [7.29, 6.31, 10.56], [9.34, 3.45, 5.48], [5.33, 5.15, 3.39], [7.63, 1.6, 6.38], [4.81, 6.02, 8.39], [0.72, 4.32, 4.13], [1.3, 6.95, 0.52], [2.1, 6.47, 5.25], [7.42, 7.29, 1.95], [10.3, 0.16, 5.35], [4.16, 5.45, 0.9], [7.18, 6.41, 4.72], [6.08, 10.77, 5.46], [3.64, 1.97, 1.79], [6.08, 8.26, 6.72], [1.86, 0.51, 4.6], [4.4, 10.73, 2.67], [3.73, 8.58, 1.11], [10.26, 7.98, 7.05], [0.06, 9.05, 1.77], [0.34, 3.62, 8.7], [0.4, 6.82, 3.06], [5.54, 3.48, 8.2], [6.14, 1.85, 2.35], [8.34, 9.91, 5.81], [3.91, 2.2, 10.03], [7.17, 4.71, 1.59], [0.07, 5.36, 6.77], [9.7, 0.03, 2.38], [3.0, 4.16, 3.13], [7.78, 9.45, 3.32], [4.98, 8.72, 9.2], [10.5, 8.15, 9.82], [5.15, 8.39, 3.49], [10.66, 10.9, 10.87], [8.84, 2.64, 1.82], [9.45, 6.02, 1.05], [7.12, 3.58, 4.29], [1.07, 1.04, 8.49], [3.07, 7.82, 7.54], [3.16, 7.4, 10.07], [10.19, 10.11, 8.14], [0.82, 4.51, 1.43], [6.12, 9.46, 1.25], [7.02, 10.59, 8.02], [3.0, 6.54, 2.71]], "Si": [[6.29, 5.07, 4.67], [9.71, 8.55, 8.51], [0.39, 8.45, 3.24], [4.08, 7.39, 8.68], [7.29, 0.0, 6.52], [7.85, 6.02, 1.0], [7.51, 8.87, 1.79], [5.78, 4.92, 7.62], [4.03, 5.25, 2.48], [1.25, 2.52, 7.9], [11.01, 5.17, 8.41], [8.12, 2.53, 5.16], [4.57, 0.44, 5.67], [9.55, 1.62, 2.75], [2.18, 10.01, 4.97], [4.72, 1.28, 2.83], [4.79, 9.26, 2.18], [3.18, 1.47, 0.19], [10.09, 10.08, 1.04]], "Zr": [[1.57, 2.99, 2.22], [6.6, 8.32, 4.87], [1.35, 7.25, 6.76]]}}, "density": {"method": "The volume that VASP's r²SCAN+rVV10 gave after the learned potential's quench.", "known_error": "It was 4% from the measured density (root mean square) in 45 oxide glasses and dense films.", "g_per_cm3": 2.75}, "thermal_conductivity": {"method": "Calculated by the harmonic theory of Allen and Feldman, in r²SCAN+rVV10 without spin, by our plane-wave PAW DFT code. That relaxed the cell's atoms again at its volume, to 0.003 eV/Å, and found its force constants by perturbation theory, at 500 eV and Γ. They were interpolated to 4×4×4 wavevectors, with the long-ranged forces of the Born charges. A mode's diffusivity sums its couplings to the others by the heat flux, and we gave that sum's delta function a Gaussian's standard deviation of 1.5 meV, which is four spacings of the lower half of the modes. The modes have Bose–Einstein statistics, and the structure is frozen at every temperature. Anharmonicity, the long free paths of sound waves, any electrons' heat and a film's interfaces are left out.", "known_error": "It usually reads low, and it failed its check on films. For about 55 bulk oxide glasses at room temperature, it gave a median 0.8 of the measured value, and 0.65 to 1.1 for eight in ten. About a quarter of those were measured as diffusivities, which we multiplied by our own heat capacities. For 19 oxide and nitride films the median was 0.8 too, but that range was 0.5 to 1.6, and it predicted the changes between one laboratory's films no better than assuming none. In–Zn and In–Ga–Zn oxides read 0.45 to 0.75, and no oxide of Hf or Zr could be checked. Other temperatures are nearly unchecked, and the cold values can be much lower still, as Si₃N₄'s was at 100 K.", "at_300_k_w_per_m_k": 0.935, "along_x_y_and_z_at_300_k_w_per_m_k": [0.927, 0.994, 0.882], "by_temperature_w_per_m_k": {"100 K": 0.432, "150 K": 0.624, "200 K": 0.761, "250 K": 0.861, "300 K": 0.935, "400 K": 1.03, "500 K": 1.09, "600 K": 1.13}}, "dielectric_response": {"method": "Perturbation theory in r²SCAN+rVV10 by our DFT code, on a shifted 2×2×2 mesh, with the ions' part from the harmonic modes at Γ. One soft mode can dominate that part in a cell.", "known_error": "These weren't themselves checked against measurements. In 356 oxide cells both constants were a median 2% above those of a method in VASP, whose static constant erred by about 25% against measured oxides. That one was 1.6 to 1.8 times too high for five of nine films with much La or Zr, and only 0.4 to 0.6 of the four highest measured constants, those of Nb₂O₅, SrTa₂O₆, LaLuO₃ and a bismuth borate.", "electronic_dielectric_constant": 2.5, "static_dielectric_constant": 5.62, "mean_born_charges_e": {"Al": 2.8, "O": -1.72, "Si": 3.18, "Zr": 4.1}}, "run_times": ["r²SCAN+rVV10 relaxation, perturbation theory with a field and Allen–Feldman sums in our DFT code (101 atoms): 504 s on 16 vCPUs (AMD EPYC)."]}